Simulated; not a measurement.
{"formula": "Mn2Zn", "space_group": "I4/mmm", "property": "magnetic ground state among collinear orders", "method": {"name": "r²SCAN", "program": "dft", "known_error": "On metals of V to Ni other than oxides and halides in our tests, it told rightly whether a magnet has a net moment or is an antiferromagnet in 82 of 96, made strong magnets' net moments 14% too large on average, and gave moments to 13 of 22 that have no magnetic order. Its competing phases and elements may have used any of our builds. Put on one zero, their energies agreed within 0.13 meV per atom in nine of ten, but about one magnetic run in fifty ended in another state."}, "notes": ["The moments are spins alone, and a site's is that within a sphere whose radius is about 0.4 of its atom's shortest bond.", "Plain r²SCAN's moments in the antiferromagnetic metals that we tested were about right where the measured ones are large, but 1 to 2 μB too high where those are about 2 μB or less. Plain r²SCAN also gives moments, small or large, to many metals that have no magnetic order.", "r²SCAN's large moments on Mn made several metals' volumes over 5% too large in our tests."], "caution": "Some of these results are doubtful; see the notes after them.", "values": {"magnetic_order": "antiferromagnetic", "kind_of_order_is_decided_in_this_method": true, "net_moment_μB_per_formula_unit": 0.0, "site_moments_μB": {"Mn": [3.72, -3.72], "Zn": [0.07, -0.07]}, "list_of_orders": [{"order": "the ground state's order (spins opposed in all of the Mn–Mn pairs at 2.64 Å and none at 2.97 Å)", "energy_meV_per_magnetic_atom": -221}, {"order": "spins opposed in all of the Mn–Mn pairs at 2.64 Å and all at 2.97 Å", "energy_meV_per_magnetic_atom": -166}, {"order": "spins opposed in half of the Mn–Mn pairs at 2.64 Å and all at 2.97 Å", "energy_meV_per_magnetic_atom": -100}, {"order": "spins opposed in none of the Mn–Mn pairs at 2.64 Å and all at 2.97 Å", "energy_meV_per_magnetic_atom": -87}, {"order": "parallel spins", "energy_meV_per_magnetic_atom": 0}]}, "structure": {"cell": {"a": 3.108, "c": 8.862}, "sites": [["Mn", "4e", 0, 0, 0.3323], ["Zn", "2a", 0, 0, 0]], "relaxed_in": "r²SCAN", "starting_structure": "a calculated one from the Alexandria database"}, "ground_state": {"method": "r²SCAN", "program": "dft", "energy_above_hull_meV_per_atom": 0}, "notes_on_the_results": {"notes": ["By their coarse meshes of k-points, the list's energies can be several meV off.", "Spins are opposed in all of the Mn–Mn pairs at 2.64 Å and in none at 2.97 Å. The spins form alternating (100) layers, 1.6 Å apart.", "This is the lowest state found from 28 collinear starts. The list's distances and energies, per Mn, are from rougher runs with fewer k-points, on one structure close to the final one. With the two compared states relaxed and with the full k-points, this state lies 100 meV per Mn below parallel spins. The list leaves out further states, from −11.1 up."]}}